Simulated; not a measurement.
{"formula": "HfNI", "space_group": "R-3m", "property": "infrared spectrum", "method": {"name": "r²SCAN+rVV10, from the harmonic vibrations at Γ and the Born charges, with the response to a field in r²SCAN", "program": "dft", "known_error": "In our tests of r²SCAN on 200 measured infrared and Raman lines of 41 crystals, half of the frequencies were within 1.6% and nine in ten within 7%, soft ones worst, but no intensity was compared with a measurement."}, "notes": ["By symmetry, the optical modes are 3A1g + 3Eg, seen in Raman spectra alone; and 2A2u + 2Eu, seen in infrared spectra alone.", "Only a few kinds of bond are examined in naming a mode's motion, so it may also stretch others.", "The lines are at their harmonic, transverse frequencies. Stability away from Γ wasn't calculated. Intensities are areas, averaged over directions and for a mole of the formula as it's written. A relative one has the largest as 100, and is null where symmetry forbids the line. Brackets give the direction of the field that is absorbed. Only the main shares of the kinetic energy are given.", "The values leave out spin–orbit coupling.", "The remaining notes are on the crystal's structure and ground state.", "A real form can lie above another if it is made at high pressure or temperature. DFT can also misrank two forms, as r²SCAN puts rutile above anatase, and hcp Co above bcc.", "The gap in r²SCAN+rVV10 is typically 20 to 30% too narrow, by our tests.", "With spin–orbit coupling a gap in r²SCAN+rVV10 is usually too narrow, so it needn't be nearer the real one than the gap without."], "caution": "The crystal's structure or ground state is in some doubt; see the notes after the results.", "values": {"infrared_active_lines": 4, "strongest_line_cm-1": 463, "its_intensity_km_per_mol": 2071, "total_intensity_km_per_mol": 2549, "highest_polar_longitudinal_frequency_cm-1": 664, "lines": [{"frequency_cm-1": 64, "symmetry": "Eg", "relative_intensity": null, "raman_active": true, "kinetic_energy": "I 93%"}, {"frequency_cm-1": 88, "symmetry": "Eu (⊥ c)", "relative_intensity": 2, "raman_active": false, "kinetic_energy": "I 60%, Hf 38%"}, {"frequency_cm-1": 112, "symmetry": "A1g", "relative_intensity": null, "raman_active": true, "kinetic_energy": "I 88%"}, {"frequency_cm-1": 124, "symmetry": "Eg", "relative_intensity": null, "raman_active": true, "kinetic_energy": "Hf 92%"}, {"frequency_cm-1": 149, "symmetry": "A2u (∥ c)", "relative_intensity": 1, "raman_active": false, "kinetic_energy": "I 60%, Hf 38%"}, {"frequency_cm-1": 213, "symmetry": "A1g", "relative_intensity": null, "raman_active": true, "kinetic_energy": "Hf 88%"}, {"frequency_cm-1": 463, "symmetry": "Eu (⊥ c)", "relative_intensity": 100, "raman_active": false, "kinetic_energy": "N 94%", "motion": "stretches Hf–N"}, {"frequency_cm-1": 553, "symmetry": "Eg", "relative_intensity": null, "raman_active": true, "kinetic_energy": "N 99%", "motion": "stretches Hf–N"}, {"frequency_cm-1": 602, "symmetry": "A1g", "relative_intensity": null, "raman_active": true, "kinetic_energy": "N 100%", "motion": "stretches Hf–N"}, {"frequency_cm-1": 616, "symmetry": "A2u (∥ c)", "relative_intensity": 20, "raman_active": false, "kinetic_energy": "N 94%", "motion": "stretches Hf–N"}]}, "structure": {"cell": {"a": 3.688, "c": 31.475}, "sites": [["Hf", "6c", 0, 0, 0.2068], ["N", "6c", 0, 0, 0.1392], ["I", "6c", 0, 0, 0.3901]], "relaxed_in": "r²SCAN+rVV10", "starting_structure": "a calculated one from the Materials Project"}, "ground_state": {"method": "r²SCAN+rVV10", "program": "dft", "energy_above_hull_meV_per_atom": 40, "magnetic_order": "none"}, "notes_on_the_results": {"notes": ["The Born charges, as means over directions and each element's atoms, are 4.19 for Hf, −3.21 for N and −0.99 for I. A line's dipole needn't follow from the mean Born charges, since their principal values run from −3.66 to −2.30 for N.", "The remaining notes are on the crystal's structure and ground state.", "The crystal lies 40 meV per atom above another structure of this formula, one built by analogy with a form of ZrNI, in space group Pmmn."]}, "run_times": {"this_property": ["r²SCAN+rVV10 finite-difference Γ-point phonons with their ground state (6 atoms, 128 k-points): 13 s on 16 vCPUs (AMD EPYC).", "r²SCAN DFPT permittivity and Born charges with their ground state (6 atoms, 128 k-points, further k-points of its own for the field's response): 54 s on 4 vCPUs (AMD EPYC).", "Together these used 7.1 vCPU-minutes."]}}